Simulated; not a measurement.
{"formula": "Co2SiO4", "space_group": "Pnma", "property": "sound speeds, the Debye temperature, and rough estimates of the thermal conductivity", "method": {"name": "Christoffel's equation for sound, starting from the crystal as relaxed in PBEsol", "program": "dft", "run_in": "PBEsol", "by_quantity": ["Debye temperature, longitudinal speed of sound, transverse speed of sound: PBEsol, from the elastic constants"], "in_general": "The elastic constants, from strained cells in the ground state's own method, give the speeds and the Debye temperature. Cahill's model gives the conductivity of a glass, and Slack's formula a rough one for the crystal, with no scattering calculated and the anharmonicity guessed from Poisson's ratio. In our test on 51 measured crystals, with r²SCAN's elastic constants, Slack's was typically off by a factor of 2.6, either way. The ground state's own program gives the stresses. Our own scripts fit the elastic constants to them, and apply the published formulas.", "caveats": ["The ground state's runs didn't search the filling of the open d or f shell, so a state of lower energy, perhaps with a gap, may have been missed."]}, "values": {"longitudinal_sound_speed_of_a_polycrystal_in_km/s": 6.64, "shear_sound_speed_of_a_polycrystal_in_km/s": 3.29, "Debye_mean_of_the_sound_speeds_in_km/s": 3.67, "highest_sound_speed_in_any_direction_in_km/s": 7.65, "lowest_sound_speed_in_any_direction_in_km/s": 2.93, "acoustic_impedance_of_a_polycrystal_in_MRayl": 33.1, "Debye_temperature_from_the_elastic_constants_in_K": 508, "least_lattice_thermal_conductivity_at_300_K_by_Cahill's_model_in_W/(m_K)": 1.28, "lattice_thermal_conductivity_at_300_K_by_Slack's_formula_in_W/(m_K)": null}, "structure": {"cell": {"a": 9.942, "b": 5.821, "c": 4.828}, "sites": [["Co", "4a", 0, 0, 0], ["Co", "4c", 0.2323, 0.25, 0.4921], ["Si", "4c", 0.4078, 0.25, 0.926], ["O", "4c", 0.061, 0.25, 0.7136], ["O", "4c", 0.4086, 0.25, 0.2636], ["O", "8d", 0.1639, 0.5252, 0.2775]], "relaxed_in": "PBEsol", "starting_structure": "a measured one from the Crystallography Open Database"}, "notes_on_the_results": {"notes": ["Sound, from the elastic constants by the DFT code's PBEsol: in a polycrystal 6.64 km/s lengthwise and 3.29 in shear, from a bulk modulus of 148 GPa, a shear modulus of 54.2 GPa and a density of 4.99 g/cm³. Its acoustic impedance is 33.1 MRayl.", "The three waves' speeds in km/s are 5.97, 3.46 and 2.93 along a; 6.43, 3.65 and 2.93 along b; 7.65, 3.65 and 3.46 along c. Over all directions they range from 2.93 to 7.65.", "Debye temperature: 508 K, from a mean speed of 3.67 km/s, which is over the single crystal's directions and weights the slowest waves most.", "Cahill's model gives 1.28 W/(m K) at 300 K for the conductivity that its lattice would have as a glass, which is roughly the least that it could have.", "In PBEsol it is a metal, whose electrons carry and scatter heat, so Slack's estimate is left out."]}, "run_times": {"this_calculation": ["PBEsol relaxation in a fixed cell for the elastic constants, 6 runs (28 atoms, 780 k-points, spin-polarised): from 8.3 min (5 steps) to 57 min (6 steps) on 16 vCPUs, summing to 2.6 h.", "PBEsol relaxation in a fixed cell for the elastic constants (28 atoms, 780 k-points, spin-polarised, 6 steps): 22 min on 32 vCPUs (Intel Xeon).", "Together these used 53 vCPU-hours."]}}